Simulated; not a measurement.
{"formula": "GaZrS", "space_group": "P4/nmm", "property": "band gap", "method": {"name": "HSE06, without phonons or spin–orbit coupling", "program": "dft", "known_error": "In our tests HSE06 closed several narrow gaps, of up to 0.3 eV, and an optical one of 0.75 eV. A zero can also be false where the real crystal has a lower symmetry."}, "notes": ["The calculation keeps the crystal's symmetry, so it could miss a gap that needs orbitals or charges to order, or atoms to pair."], "values": {"band_gap_eV": 0.0}, "structure": {"origin_choice": 2, "cell": {"a": 3.588, "c": 8.347}, "sites": [["Ga", "2a", 0.75, 0.25, 0], ["Zr", "2c", 0.25, 0.25, 0.2841], ["S", "2c", 0.25, 0.25, 0.6194]], "relaxed_in": "r²SCAN", "starting_structure": "a calculated one from the Alexandria database"}, "ground_state": {"method": "r²SCAN", "program": "dft", "energy_above_hull_meV_per_atom": 29, "band_gap_eV": 0.0, "magnetic_order": "none"}, "run_times": {"this_property": ["HSE06 single point with band energies (6 atoms, 128 k-points, bands at 4 k-points): 12 s on 16 vCPUs (AMD EPYC)."]}}